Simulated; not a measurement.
{"formula": "Ti6VRu5", "space_group": "Immm", "property": "magnetic ground state among collinear orders", "method": {"name": "r²SCAN", "program": "dft", "known_error": "On metals of V to Ni other than oxides and halides in our tests, it told rightly whether a magnet has a net moment or is an antiferromagnet in 82 of 96, made strong magnets' net moments 14% too large on average, and gave moments to 13 of 22 that have no magnetic order. Its competing phases and elements may have used any of our builds. Put on one zero, their energies agreed within 0.13 meV per atom in nine of ten, but about one magnetic run in fifty ended in another state."}, "notes": ["The moments are spins alone, and a site's is that within a sphere whose radius is about 0.4 of its atom's shortest bond.", "A label such as Ti1 counts that element's sites, in the structure's order.", "Plain r²SCAN's moments in the antiferromagnetic metals that we tested were about right where the measured ones are large, but 1 to 2 μB too high where those are about 2 μB or less. Plain r²SCAN also gives moments, small or large, to many metals that have no magnetic order."], "caution": "Some of these results are doubtful; see the notes after them.", "values": {"magnetic_order": "antiferromagnetic", "kind_of_order_is_decided_in_this_method": true, "net_moment_μB_per_formula_unit": 0.0, "site_moments_μB": {"Ti1": [0.05, -0.05], "V": [1.94, -1.94]}, "list_of_orders": [{"order": "the ground state's order (spins opposed in none of the V–V pairs at 4.35 Å, all at 6.17 Å and half at 7.55 Å)", "energy_meV_per_magnetic_atom": -12.3}, {"order": "spins opposed in none of the V–V pairs at 4.35 Å, none at 6.17 Å and all at 7.55 Å", "energy_meV_per_magnetic_atom": -2.1}, {"order": "parallel spins", "energy_meV_per_magnetic_atom": 0}, {"order": "spins opposed in all of the V–V pairs at 4.35 Å, all at 6.17 Å and half at 7.55 Å", "energy_meV_per_magnetic_atom": 4.8}]}, "structure": {"cell": {"a": 4.353, "b": 6.161, "c": 13.071}, "sites": [["Ti", "4g", 0, 0.2546, 0], ["Ti", "8l", 0, 0.248, 0.3314], ["V", "2b", 0, 0.5, 0.5], ["Ru", "2c", 0.5, 0.5, 0], ["Ru", "4i", 0, 0, 0.165], ["Ru", "4j", 0.5, 0, 0.3328]], "relaxed_in": "r²SCAN", "starting_structure": "a calculated one from the Alexandria database"}, "ground_state": {"method": "r²SCAN", "program": "dft", "energy_above_hull_meV_per_atom": 0}, "notes_on_the_results": {"notes": ["By their coarse meshes of k-points, the list's energies can be several meV off.", "Spins are parallel out to 4.35 Å, and opposed in all of the V–V pairs at 6.16 Å and in 2/3 at 7.55 Å. The spins form alternating (011) layers, 5.6 Å apart.", "This is the lowest state found from six collinear starts. The list's distances and energies, per V, are from rougher runs with fewer k-points, on the structure relaxed from parallel spins. With the two compared states relaxed and with the full k-points, this state lies 12.6 meV per V below parallel spins. The list leaves out further states, from +30 up."]}}